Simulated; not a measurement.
{"formula": "Rb3Ti3O(PO4)3(P2O7)", "space_group": "Pca2_1", "property": "a calculation that gave no result", "of": "relaxed structure and ground state", "method": {"name": "BEEF-vdW", "program": "VASP 6.6.1", "in_general": "The crystal is relaxed with density functional theory in VASP, a plane-wave PAW code, using BEEF-vdW, a nonlocal van der Waals functional that was trained on molecules, solids and surfaces, with spin. DFT starts from a learned potential's guess (PET-MAD or PET-OMat) where that lies near the starting structure, and from the starting structure too where the guess goes far. A few collinear magnetic orders are tried wherever a moment survives, and the relaxation keeps the starting symmetry unless such an order lowers it. All this is at 0 K, for perfectly ordered crystals, without zero-point energy, spin–orbit coupling or a Hubbard U. VASP gives the energies, forces and stresses, and our own optimiser moves the atoms and the cell, with the stress corrected for the finite cutoff."}, "notes": ["Its times may leave out other runs that it had begun."], "structure": {"relaxed_in": null, "starting_structure": "a measured one from the Crystallography Open Database", "before_relaxation": {"space_group": "Pca2_1", "cell": {"a": 18.281, "b": 6.293, "c": 14.773}, "sites": [["Rb", "4a", 0.1493, 0.1345, 0], ["Rb", "4a", 0.1544, 0.1315, 0.5541], ["Rb", "4a", 0.1751, 0.1556, 0.2783], ["Ti", "4a", 0.0444, 0.7429, 0.1531], ["Ti", "4a", 0.051, 0.7427, 0.3904], ["Ti", "4a", 0.1474, 0.7527, 0.7808], ["P", "4a", 0.0018, 0.246, 0.4208], ["P", "4a", 0.0098, 0.7555, 0.6241], ["P", "4a", 0.1029, 0.2556, 0.7772], ["P", "4a", 0.2228, 0.645, 0.1281], ["P", "4a", 0.2265, 0.6449, 0.4366], ["O", "4a", 0.0163, 0.7577, 0.0199], ["O", "4a", 0.0284, 0.7577, 0.5237], ["O", "4a", 0.0357, 0.4382, 0.1477], ["O", "4a", 0.0393, 0.0532, 0.1478], ["O", "4a", 0.0494, 0.4421, 0.396], ["O", "4a", 0.0506, 0.0568, 0.396], ["O", "4a", 0.054, 0.2557, 0.8624], ["O", "4a", 0.0594, 0.2524, 0.6902], ["O", "4a", 0.0672, 0.7606, 0.862], ["O", "4a", 0.071, 0.748, 0.269], ["O", "4a", 0.0819, 0.7624, 0.6776], ["O", "4a", 0.1481, 0.7482, 0.1167], ["O", "4a", 0.1518, 0.4552, 0.78], ["O", "4a", 0.1548, 0.0643, 0.7798], ["O", "4a", 0.1546, 0.7575, 0.4126], ["O", "4a", 0.2128, 0.7625, 0.887], ["O", "4a", 0.2221, 0.4075, 0.1323], ["O", "4a", 0.2277, 0.4116, 0.4312], ["O", "4a", 0.2347, 0.7253, 0.5399], ["O", "4a", 0.2357, 0.7586, 0.7039]]}}, "notes_on_the_results": {"notes": ["It was stopped before it finished."]}, "run_times": {"this_calculation": ["The learned potential PET-MAD, first guess at the structure, which DFT may not use (124 atoms): 45 s on 4 vCPUs (AMD EPYC).", "VASP, BEEF-vdW single point, 2 runs (124 atoms): 68 min (4 k-points, spin-polarised, light settings) and 4.9 h (12 k-points) on 32 vCPUs (AMD EPYC).", "The learned potential PET-OMat, finite-difference Hessian to precondition DFT's relaxation (124 atoms): 74 s on 4 vCPUs (AMD EPYC).", "VASP, BEEF-vdW relaxation (124 atoms, 4 k-points, 6 steps): 7.2 h on 32 vCPUs (AMD EPYC).", "VASP, BEEF-vdW single point with band energies, unfinished, 2 runs (124 atoms): 10 h (6 k-points) and 10 h (12 k-points) on 32 vCPUs.", "Together these used 1063 vCPU-hours."]}}